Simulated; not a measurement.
{"formula": "Ba2Fe(BO3)2", "space_group": "P-1", "property": "altermagnetism and spin splitting", "method": {"name": "r²SCAN+U (U = 2.5 eV on Fe)", "program": "dft", "known_error": "Its classing of a given order agreed with a second analysis for all 137 antiferromagnets in our tests, so it is as sure as the calculated order and structure."}, "notes": ["The remaining notes are on the crystal's structure and ground state.", "In our tests on oxides, the gap in r²SCAN with a U missed measured ones by 0.5 eV on average, and was about as often too wide as too narrow.", "r²SCAN+U can choose the wrong magnetic order, or give one to a crystal that really has none."], "caution": "The crystal's structure or ground state is in some doubt; see the notes after the results.", "structure": {"cell": {"a": 5.308, "b": 5.427, "c": 6.29, "alpha": 113.44, "beta": 91.01, "gamma": 118.65}, "sites": [["Ba", "2i", 0.2146, 0.4286, 0.6799], ["Fe", "1a", 0, 0, 0], ["B", "2i", 0.4258, 0.8576, 0.2317], ["O", "2i", 0.2703, 0.9798, 0.7401], ["O", "2i", 0.2711, 0.5467, 0.189], ["O", "2i", 0.2757, 0.0129, 0.2421]], "relaxed_in": "r²SCAN+U (U = 2.5 eV on Fe)", "starting_structure": "a calculated one from the Alexandria database"}, "values": {"is_altermagnet": false, "largest_spin_moment_within_a_sphere_μB": 3.45}, "ground_state": {"method": "r²SCAN+U", "program": "dft", "energy_above_hull_meV_per_atom": 0, "magnetic_order": "antiferromagnetic"}, "notes_on_the_results": {"notes": ["In the calculated order, spins are opposed in all of the Fe–Fe pairs at 5.31 Å and in all at 5.43 Å. The real crystal's pattern can be another.", "It isn't an altermagnet, since a translation takes one spin's atoms to the other's, which makes the two spins' bands the same at every k-point. None of the orders that were searched is one.", "The remaining notes are on the crystal's structure and ground state.", "The lowest calculated mixture of competing phases rests on the fitted energy of Fe, with which that metal's compounds are usually off by 0.1 eV for each of its atoms, and seldom by over 0.3. Alloys and other metal-rich compounds of Fe are left out in r²SCAN+U, and one of them might lower the mixture."]}}